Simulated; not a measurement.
{"formula": "MgCoF4", "space_group": "I-42m", "property": "magnetic ground state among collinear orders", "method": {"name": "r²SCAN+U (U = 2.3 eV on Co)", "program": "dft", "known_error": "On oxides and halides with a U in our tests, it told rightly whether a magnet has a net moment or is an antiferromagnet in 158 of 184, missed measured ordered moments by 0.3 μB on average, and gave an order to 10 of 11 that really have none. Its competing phases and elements may have used any of our builds. Put on one zero, their energies agreed within 0.13 meV per atom in nine of ten, but about one magnetic run in fifty ended in another state."}, "notes": ["The moments are spins alone, and a site's is that within a sphere whose radius is about 0.4 of its atom's shortest bond.", "In our tests on five chlorides and bromides, the gap in r²SCAN with a U was up to 1.5 eV too narrow. We have tested no fluoride, whose gap may be several eV too narrow."], "caution": "Some of these results are doubtful; see the notes after them.", "values": {"magnetic_order": "antiferromagnetic", "kind_of_order_is_decided_in_this_method": true, "net_moment_μB_per_formula_unit": 0.0, "site_moments_μB": {"Co": [2.63, -2.63]}, "list_of_orders": [{"order": "the ground state's order (spins opposed in all of the Co–Co pairs at 3.54 Å, all at 4.71 Å and none at 4.95 Å)", "energy_meV_per_magnetic_atom": -9.5}, {"order": "spins opposed in all of the Co–Co pairs at 3.54 Å, none at 4.71 Å and none at 4.95 Å", "energy_meV_per_magnetic_atom": -9.4}, {"order": "spins opposed in half of the Co–Co pairs at 3.54 Å, all at 4.71 Å and half at 4.95 Å", "energy_meV_per_magnetic_atom": -4.9}, {"order": "spins opposed in half of the Co–Co pairs at 3.54 Å, all at 4.71 Å and all at 4.95 Å", "energy_meV_per_magnetic_atom": -4.8}, {"order": "parallel spins", "energy_meV_per_magnetic_atom": 0}]}, "structure": {"cell": {"a": 4.953, "c": 10.457}, "sites": [["Mg", "4c", 0, 0.5, 0], ["Co", "4e", 0, 0, 0.2251], ["F", "8i", 0.2243, 0.2243, 0.0856], ["F", "8i", 0.2275, 0.2275, 0.343]], "relaxed_in": "r²SCAN+U (U = 2.3 eV on Co)", "starting_structure": "a calculated one from the Alexandria database"}, "ground_state": {"method": "r²SCAN+U", "program": "dft", "energy_above_hull_meV_per_atom": 81}, "notes_on_the_results": {"notes": ["By their coarse meshes of k-points, the list's energies can be several meV off.", "Another structure of this formula, one from Alexandria in space group I4_1md, lies 79 meV per atom below the crystal.", "Spins are opposed in all of the Co–Co pairs at 3.54 Å and in all at 4.71 Å. The spins form alternating (101) layers, 2.0 to 2.5 Å apart.", "This is the lowest state found from nine collinear starts. The list's distances and energies, per Co, are from rougher runs with fewer k-points, on the structure relaxed from parallel spins. With the full k-points, and relaxed only where that promised a gain, this state lies 9.5 meV per Co below parallel spins. Relaxing this order promised next to no gain, so its structure is the one to which the parallel start relaxed. The list leaves out further states, from −4.8 up.", "The electrons with a U may settle in several states, and this is the lowest that a search found in this cell."]}}